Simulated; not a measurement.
{"formula": "Cu4Au4In", "space_group": "I4/m", "property": "Bader charges", "method": {"name": "r²SCAN, with Bader's analysis of the density", "program": "our DFT code", "known_error": "In our tests on over 100 crystals, our DFT code's and VASP's mean charges of an element differed by 0.01 e in the median, and by about 0.3 e at most, in perchlorates, where our DFT code's match a calculation with all the electrons."}, "notes": ["A Bader charge is not an oxidation state: in a salt it's usually smaller, and in an alloy it also counts how the atoms share the space.", "Our own script averages the atoms' charges, and gives any maximum of the density on a bond between two like atoms of a non-metal or metalloid to those atoms.", "Electrons between the atoms, as in an electride, count as an atom's unless the density has a maximum there.", "The values leave out spin–orbit coupling."], "values": {"mean_charges_e": {"Cu": 0.22, "Au": -0.42, "In": 0.77}, "mean_basin_volumes_Å3": {"Cu": 11.7, "Au": 19.2, "In": 16.6}}, "structure": {"cell": {"a": 8.032, "c": 4.344}, "sites": [["Cu", "8h", 0.0387, 0.3584, 0], ["Au", "8h", 0.2901, 0.6379, 0], ["In", "2a", 0, 0, 0]], "relaxed_in": "r²SCAN", "starting_structure": "a calculated one from the Alexandria database"}, "ground_state": {"method": "r²SCAN", "program": "our DFT code", "energy_above_hull_meV_per_atom": 63, "magnetic_order": "none"}, "run_times": {"this_property": ["Our DFT code, r²SCAN single point with Bader charges (9 atoms, 648 k-points): 54 s on 4 vCPUs (Intel Xeon)."]}}